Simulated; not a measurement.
{"formula": "Sc4Co", "space_group": "I4/m", "property": "magnetic ground state among collinear orders", "method": {"name": "r²SCAN", "program": "dft", "known_error": "On metals of V to Ni other than oxides and halides in our tests, it told rightly whether a magnet has a net moment or is an antiferromagnet in 82 of 96, made strong magnets' net moments 14% too large on average, and gave moments to 13 of 22 that have no magnetic order. Its competing phases and elements may have used any of our builds. Put on one zero, their energies agreed within 0.13 meV per atom in nine of ten, but about one magnetic run in fifty ended in another state."}, "notes": ["The moments are spins alone, and a site's is that within a sphere whose radius is about 0.4 of its atom's shortest bond.", "r²SCAN puts the magnetic metals Cr, Fe and Co too low in energy beside many of their compounds, so one that has been made can seem unstable, most of all where that element is among its competing phases.", "Plain r²SCAN's moments in the antiferromagnetic metals that we tested were about right where the measured ones are large, but 1 to 2 μB too high where those are about 2 μB or less. Plain r²SCAN also gives moments, small or large, to many metals that have no magnetic order."], "caution": "Some of these results are doubtful; see the notes after them.", "structure": {"cell": {"a": 8.089, "c": 3.246}, "sites": [["Sc", "8h", 0.2405, 0.4258, 0], ["Co", "2a", 0, 0, 0]], "relaxed_in": "r²SCAN", "starting_structure": "a calculated one from the Alexandria database"}, "values": {"magnetic_order": "antiferromagnetic", "kind_of_order_is_decided_in_this_method": true, "net_moment_μB_per_formula_unit": 0.0, "site_moments_μB": {"Sc": [0.1, -0.1, 0.07, -0.07], "Co": [1.31, -1.31]}, "list_of_orders": [{"order": "spins opposed in none of the Co–Co pairs at 3.26 Å and 1/4 at 5.94 Å", "energy_meV_per_magnetic_atom": -0.5}, {"order": "parallel spins on Co", "energy_meV_per_magnetic_atom": 0}, {"order": "the ground state's order (spins opposed in none of the Co–Co pairs at 3.26 Å and half at 5.94 Å)", "energy_meV_per_magnetic_atom": 39}, {"order": "spins opposed in none of the Co–Co pairs at 3.26 Å and all at 5.94 Å", "energy_meV_per_magnetic_atom": 55}, {"order": "spins opposed in all of the Co–Co pairs at 3.26 Å and half at 5.94 Å", "energy_meV_per_magnetic_atom": 123}]}, "ground_state": {"method": "r²SCAN", "program": "dft", "energy_above_hull_meV_per_atom": 6}, "notes_on_the_results": {"notes": ["By their coarse meshes of k-points, the list's energies can be several meV off.", "Spins are parallel out to 3.25 Å, and opposed in half of the Co–Co pairs at 5.95 Å and in none at 6.49 Å. The spins form alternating (110) layers, 5.7 Å apart.", "This is the lowest state found from eight collinear starts. The list's distances and energies, per Co, are from rougher runs with fewer k-points, on the structure relaxed from parallel spins. With the two compared states relaxed and with the full k-points, this state lies 50 meV per Co below the state whose large Co spins are parallel. The order that is lowest in the list was relaxed too, and ended clearly higher. The list leaves out further states, from +68 up.", "In its magnetic order, a distortion strains the crystal by up to 1.7% and shifts atoms by up to 0.03 Å, which is averaged out in the structure that is given."]}}